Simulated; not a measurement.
{"formula": "MnSbSe2I", "space_group": "C2/m", "property": "band gap and magnetic moments under pressure", "method": {"name": "r²SCAN+rVV10, from cells of slightly less and more volume with the shape and atoms relaxed, at 0 K", "program": "dft", "known_error": "In our tests of r²SCAN on nine mostly stiff crystals without moments, the gap's dE/d ln V was on average 1.0 eV from the measured one and its dE/dP 7 meV per GPa, though a soft crystal's error per GPa can be many times that, and those tests say nothing of a magnet's slopes."}, "notes": ["Its molecules, chains or layers are only weakly bound to one another, so the modulus, and any slope per GPa, is rough.", "The slopes leave out spin–orbit coupling, which can change them.", "The remaining notes are on the crystal's structure and ground state.", "Without a U, the gap in r²SCAN+rVV10 of a compound with moments on an open d shell can be several times too narrow.", "With spin–orbit coupling a gap in r²SCAN+rVV10 is usually too narrow, so it needn't be nearer the real one than the gap without.", "r²SCAN+rVV10 can choose the wrong magnetic order, or give one to a crystal that really has none."], "caution": "Some of these results are doubtful; see the notes after them.", "structure": {"cell": {"a": 13.299, "b": 4.03, "c": 10.064, "beta": 91.69}, "sites": [["Mn", "2a", 0, 0, 0], ["Mn", "2c", 0, 0, 0.5], ["Sb", "4i", 0.2938, 0, 0.1849], ["Se", "4i", 0.072, 0, 0.7581], ["Se", "4i", 0.3626, 0, 0.9445], ["I", "4i", 0.3642, 0, 0.5745]], "relaxed_in": "r²SCAN+rVV10", "starting_structure": "a measured one from the Crystallography Open Database"}, "values": {"gap_slope_with_pressure_meV_per_GPa": null, "gap_slope_with_log_volume_eV": null, "least_direct_gap_slope_with_log_volume_eV": -1.74, "log_moment_slope_with_log_volume": 0.12, "hydrostatic_bulk_modulus_GPa": 34.4}, "ground_state": {"method": "r²SCAN+rVV10", "program": "dft", "energy_above_hull_meV_per_atom": 0, "band_gap_eV": 1.23, "band_gap_with_spin_orbit_eV": 1.13, "magnetic_order": "antiferromagnetic"}, "notes_on_the_results": {"notes": ["With 2% less and more volume (steps of 0.02 in ln V), and the shape and atoms relaxed, in the same magnetic order, the pressure changes by +0.73 and −0.64 GPa, which is a bulk modulus of 34.4 GPa. Each 1% of volume changes a by 0.40%, b by 0.15% and c by 0.45%, and the angles too.", "The r²SCAN+rVV10 gap changes by +27 meV when squeezed and by −37 meV when stretched. Those make no single slope. The squeezed side alone gives a dE/d ln V of −1.33 eV and the stretched side −1.83, and neither counts as a result.", "The least direct gap changes by +33 meV when squeezed and by −37 meV when stretched, so its dE/d ln V is −1.74 eV and its dE/dP is 50.6 meV per GPa.", "The integral of the spin density's size, which is 0.96 μB per atom, changes by −0.26% when squeezed and by +0.24% when stretched, so d ln m/d ln V is 0.12.", "The remaining notes are on the crystal's structure and ground state.", "The ground state's band edges weren't searched for again with spin–orbit coupling, so its gap with that may be too wide."]}, "run_times": {"this_property": ["r²SCAN+rVV10 relaxation in a fixed cell, 11 runs (20 atoms, 80 k-points, spin-polarised): from 49 s (3 steps) to 2.1 min (7 steps) on 16 vCPUs (AMD EPYC), summing to 16 min.", "r²SCAN+rVV10 single point with band energies, 3 runs (20 atoms, 80 k-points, spin-polarised): from 41 s to 62 s (both of those: bands at 46 k-points) on 16 vCPUs (AMD EPYC), summing to 2.6 min.", "Together these used 4.8 vCPU-hours."]}}